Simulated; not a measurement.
{"formula": "Sr3Ga4", "space_group": "Immm", "property": "surface energy and work function", "of": {"face": "(0 1 1)", "termination": "half a plane of Sr, with Sr at 0.85 Å and Ga at 1.70 Å beneath it as cut"}, "method": {"name": "r²SCAN on a slab", "program": "dft", "known_error": "In our r²SCAN tests, work functions were 0.2 eV too low on average and up to 0.7 (37 faces of 16 crystals), and five elements' mean surface energies within 21% of measurement; compounds' are untested."}, "notes": ["The surface stress is rough: in our test on one face of a metal, it went from 0.8 to 1.9 N/m with the mesh and the thickness.", "The cut leaves half of one plane on each side, and a face that ends in a whole plane can have very different values.", "The cut breaks 27.5 Sr–Ga (3.30 to 3.50 Å) and 9.2 Sr–Sr (4.15 to 4.16 Å) bonds per nm², for the two new faces together.", "The slab is bare and stoichiometric. A learned potential (PET-OMat) chose its cut and starting positions, from which r²SCAN relaxed it. A reconstruction may have been missed, and no other thickness was tried."], "structure": {"cell": {"a": 4.363, "b": 4.769, "c": 19.4}, "sites": [["Sr", "2a", 0, 0, 0], ["Sr", "4j", 0.5, 0, 0.1827], ["Ga", "4i", 0, 0, 0.4352], ["Ga", "4j", 0.5, 0, 0.3677]], "relaxed_in": "r²SCAN", "starting_structure": "a calculated one from the Alexandria database", "slab": {"atoms": 42, "thickness_A": 13.9, "surface_cell": {"a": 4.36, "b": 19.98, "gamma": 90.0}}}, "values": {"surface_energy_J_per_m2": 0.82, "work_function_eV": 2.51, "tensile_surface_stress_averaged_over_directions_N_per_m": 0.0, "outer_atoms_move_out_from_slab_middle_A": {"Sr": -0.36}}, "ground_state": {"method": "r²SCAN", "program": "dft", "energy_above_hull_meV_per_atom": 13, "magnetic_order": "none"}, "notes_on_the_results": {"notes": ["Another cut of this face gives 0.82 J/m², as the mean of its two sides."]}, "run_times": {"this_property": ["The learned potential PET-OMat, first guess at the structure, which DFT may not use (7 atoms): 10 s on 4 vCPUs (AMD EPYC).", "The learned potential PET-OMat, screening and relaxations of candidate slabs, 3 runs (at most 112 atoms): from 50 s (1 face) to 3.6 min (13 faces) on 16 vCPUs, summing to 5.3 min.", "r²SCAN relaxation in a fixed cell (14 atoms, 72 k-points, cell with vacuum, 4 steps): 34 s on 4 vCPUs (AMD EPYC).", "r²SCAN single point, 2 runs: 80 s (14 atoms, 156 k-points, cell with vacuum) and 82 s (7 atoms, 1,092 k-points) on 4 vCPUs (Intel Xeon).", "r²SCAN relaxation in a fixed cell, 4 runs (cell with vacuum): from 90 s (28 atoms, 27 k-points, 5 steps) to 2.8 min (56 atoms, 18 k-points, 7 steps) on 16 vCPUs, summing to 8.6 min.", "r²SCAN single point, 8 runs: from 46 s (7 atoms, 1,105 k-points) to 2.9 min (56 atoms, 39 k-points, cell with vacuum) on 16 vCPUs (Intel Xeon), summing to 12 min.", "Together these used 7.1 vCPU-hours.", "These runs were for 5 cuts of its faces together."]}}